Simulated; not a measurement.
{"formula": "Li2FeV(PO4)2(OH)2", "space_group": "P-1", "property": "refractive index and optical absorption", "method": {"name": "r²SCAN+U by independent particles, moved to HSE06's gap, without excitons, local fields, phonons or spin–orbit coupling", "program": "dft", "known_error": "We have no test on magnets, and in our tests on 54 other crystals with direct gaps over 1.2 eV, it missed the refractive index measured below the gap by 3% on average."}, "notes": ["In a magnet one shift for all transitions is crude, and those within an ion's own shell, which colour many such crystals, are missing.", "The onsets share the error of HSE06's gap. In our tests on 44 magnetic insulators of 3d metals, HSE06 missed the measured gap, mostly an edge of absorption, by 0.7 eV on average, and was usually too wide.", "The remaining notes are on the crystal's structure and ground state.", "In our tests on oxides, the gap in r²SCAN with a U missed measured ones by 0.5 eV on average, and was about as often too wide as too narrow.", "r²SCAN+U can choose the wrong magnetic order, or give one to a crystal that really has none."], "caution": "Some of these results are doubtful; see the notes after them.", "structure": {"cell": {"a": 5.112, "b": 5.352, "c": 7.305, "alpha": 106.5, "beta": 108.92, "gamma": 97.6}, "sites": [["Li", "2i", 0.2533, 0.6058, 0.6732], ["Fe", "1a", 0, 0, 0], ["V", "1b", 0, 0, 0.5], ["H", "2i", 0.3598, 0.0628, 0.8443], ["P", "2i", 0.3244, 0.6365, 0.2694], ["O", "2i", 0.1142, 0.659, 0.383], ["O", "2i", 0.1627, 0.9537, 0.7768], ["O", "2i", 0.2675, 0.787, 0.1166], ["O", "2i", 0.3113, 0.3398, 0.1644], ["O", "2i", 0.3686, 0.2486, 0.5688]], "relaxed_in": "r²SCAN+U (U = 2.5 eV on Fe and 1 eV on V)", "starting_structure": "a calculated one from the Alexandria database"}, "values": {"refractive_index_at_long_wavelengths": 1.78, "electronic_permittivity": 3.15, "refractive_index_at_589_nm": 1.83, "refractive_index_at_589_nm_by_polarisation": {"at 28° from b": 1.8, "at 28° from a": 1.83, "at 34° from c": 1.85}, "birefringence_at_long_wavelengths": 0.033, "birefringence_at_589_nm": 0.054, "abbe_number": null, "onset_of_direct_absorption_at_1_per_μm_eV": 2.74, "onset_above_band_gap_eV": 0.09, "onset_of_direct_absorption_at_10_per_μm_eV": 3.75, "direct_absorption_at_589_nm_per_μm": 0, "efficiency_of_an_ideal_solar_cell_0.5_μm_thick_by_direct_absorption_percent": 5.8}, "ground_state": {"method": "r²SCAN+U", "program": "dft", "energy_above_hull_meV_per_atom": 1, "magnetic_order": "antiferromagnetic"}, "notes_on_the_results": {"notes": ["Every transition is moved up by 1.16 eV, which makes the least direct gap 2.72 eV, as in HSE06. The band gap in HSE06 is 2.65 eV, and without phonons nothing is absorbed between the two.", "The transition across r²SCAN+U's least direct gap is weak: its Kane energy 2|p|²/m is 0.01 eV, as a mean over polarisations. No transition at that point up to 3.0 eV higher has a mean Kane energy of 1 eV.", "Some polarisation reaches 1 per μm at 2.72 eV, but from 3.26 to 3.61 eV none does, and only at 4.36 eV do they all. The first polarisation lies at 38° from a and the last at 39° from c, 82° apart. In between, the strongest absorption falls back to 0.00 per μm, at 3.48 eV.", "Up to 10 eV, the mean ε₂, smoothed by 0.1 eV, has 6 peaks, of which the lowest in energy and the most prominent are 0.50 at 2.9 eV, 0.99 at 3.8 eV, 1.4 at 4.7 eV and 1.7 at 6.0 eV.", "The mean index rises by 0.0612 from 656 to 486 nm, for an Abbe number of 13.5, which doesn't count, since the crystal absorbs at or near those wavelengths.", "Sunlight (AM1.5G) offers 4.5 mA/cm² above the band gap of 2.65 eV, of which a film 500 nm thick on a mirror, with no reflection at its front, absorbs 2.7 by direct transitions. With only the radiative loss of a perfect absorber with that gap, a film's efficiency would be 5.8%.", "A weaker band lies below the main absorption, and the onset at 1 per μm may be either's."]}, "run_times": {"this_property": ["HSE06 single point with band energies (36 atoms, 24 k-points, bands at 4 k-points, spin-polarised): 2.0 min on 16 vCPUs (Intel Xeon).", "r²SCAN+U single point with independent-particle optics (36 atoms, 135 k-points, 214 bands, k·p interpolation between the k-points, spin-polarised): 2.4 min on 16 vCPUs (Intel Xeon).", "r²SCAN+U single point with independent-particle optics (36 atoms, 135 k-points, 1 k-point for the optics, 67 empty bands, spin-polarised): 61 s on 16 vCPUs (AMD EPYC).", "Together these used 87 vCPU-minutes."]}}